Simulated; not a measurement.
{"formula": "Y2O2Se", "space_group": "P-3m1", "property": "lattice thermal conductivity", "of": {"temperature_K": 300}, "method": {"name": "the phonons' Boltzmann equation with three-phonon, four-phonon and isotope scattering, and wave-like tunnelling between branches, on forces from r²SCAN", "program": "The DFT code, phono3py 4.13 and FourPhonon 1.3, with our own scripts for the force constants", "known_error": "In our test of r²SCAN near 300 K on 44 crystals that are bonded in three dimensions, it lay typically 13% above single crystals' measured values and 50% above polycrystals', and one in ten was off by a factor of 2."}, "notes": ["The crystal is taken as perfectly ordered, and any mixing of its elements on one kind of site, as in a solid solution, would usually lower the conductivity, and greatly if their masses differ widely.", "The conductivity is a mean over directions, for the perfect lattice as it is at 0 K, whether or not that survives to this temperature.", "The force constants were fitted to the forces in 114 randomly displaced supercells, with Born charges found by perturbation theory with r²SCAN.", "The strongest bonds set the cubic forces' share, which says little of a loosely held atom.", "The carriers' medians are weighted by the heat that each mode carries, and that of the free path needn't be the product of the other two. These medians follow whichever modes still carry the heat, so more scattering can raise them.", "Branches are counted from the lowest at each wavevector.", "The phonons' mesh has 2,601 wavevectors, and a listed mode's share of the heat is that of all its equivalent wavevectors together. The modes nearest Γ also stand for the longer waves that the mesh misses, so their shares, and those of the lowest frequencies, depend on the mesh.", "Tunnelling between branches is in the conductivity, and is left out of the shares of the heat and of the medians.", "The grains' walls are taken to scatter every phonon. The values by axis within one grain have the bulk crystal's tunnelling.", "Wavevectors q are in the reciprocal axes of the conventional cell.", "The remaining notes are on the crystal's structure and ground state.", "The gap in r²SCAN is typically 20 to 30% too narrow, by our tests."], "caution": "The crystal's structure or ground state is in some doubt; see the notes after the results.", "values": {"conductivity_W_per_m_K": 15, "conductivity_by_axis_W_per_m_K": {"a": 16, "b": 16, "c": 14}, "isotopically_pure_conductivity_W_per_m_K": 16, "conductivity_in_100_nm_grains_W_per_m_K": 9.6, "conductivity_by_axis_within_one_100_nm_grain_W_per_m_K": {"a": 10, "b": 10, "c": 8.5}, "frequency_below_which_heat_is_carried_in_100_nm_grains_cm-1": {"50%": 109, "90%": 171}, "percent_of_heat_by_the_lowest_three_branches_in_100_nm_grains": 73, "lattice_thermal_diffusivity_mm2_per_s": 7.3, "isochoric_heat_capacity_MJ_per_m3_K": 2.05, "heat_carriers": {"median_free_path_nm": 39, "median_speed_km_per_s": 2.9, "median_lifetime_ps": 13, "percent_of_heat_capacity_that_carries_half_the_heat": 3.3}, "frequency_below_which_heat_is_carried_cm-1": {"50%": 95, "90%": 154}, "percent_of_heat_by_frequency_cm-1": {"0 to 20": 2, "20 to 40": 13, "40 to 60": 11, "60 to 80": 14, "80 to 100": 15, "100 to 120": 16, "120 to 140": 14, "140 to 160": 7, "160 to 180": 3, "180 to 200": 1, "over 200": 4}, "percent_of_heat_by_branch": {"1": 29, "2": 26, "3": 26, "4": 6, "5": 5, "6": 2, "7 to 15": 7}, "modes_that_carry_the_most_heat": [{"branch": 3, "at": "q = (1/17, 0, 0)", "equivalent_wavevectors": 6, "frequency_cm-1": 35, "speed_km_per_s": 5.9, "lifetime_ps": 73, "percent_of_heat": 3.5}, {"branch": 1, "at": "q = (1/17, 0, 0)", "equivalent_wavevectors": 6, "frequency_cm-1": 19, "speed_km_per_s": 3.2, "lifetime_ps": 160, "percent_of_heat": 2.2}, {"branch": 1, "at": "q = (0, 1/17, 1/9)", "equivalent_wavevectors": 6, "frequency_cm-1": 28, "speed_km_per_s": 3.4, "lifetime_ps": 140, "percent_of_heat": 2.0}, {"branch": 2, "at": "q = (0, 1/17, 1/9)", "equivalent_wavevectors": 6, "frequency_cm-1": 28, "speed_km_per_s": 3.5, "lifetime_ps": 130, "percent_of_heat": 1.8}, {"branch": 3, "at": "q = (1/17, 0, 1/9)", "equivalent_wavevectors": 6, "frequency_cm-1": 49, "speed_km_per_s": 6.0, "lifetime_ps": 40, "percent_of_heat": 1.7}, {"branch": 3, "at": "q = (0, 0, 1/9)", "equivalent_wavevectors": 2, "frequency_cm-1": 33, "speed_km_per_s": 6.0, "lifetime_ps": 84, "percent_of_heat": 1.4}, {"branch": 2, "at": "q = (1/17, 0, 1/9)", "equivalent_wavevectors": 6, "frequency_cm-1": 28, "speed_km_per_s": 3.5, "lifetime_ps": 99, "percent_of_heat": 1.4}, {"branch": 3, "at": "q = (1/17, 1/17, 0)", "equivalent_wavevectors": 6, "frequency_cm-1": 60, "speed_km_per_s": 5.7, "lifetime_ps": 35, "percent_of_heat": 1.2}], "heat_capacity_weighted_anharmonic_linewidth_percent_of_frequency": 1.1, "cubic_forces_at_classical_thermal_displacements_percent_of_harmonic": 14, "four_phonon_percent_of_heat_carrying_phonons_scattering": 5, "tunnelling_percent_of_conductivity": 1}, "structure": {"cell": {"a": 3.833, "c": 6.804}, "sites": [["Y", "2d", "1/3", "2/3", 0.2912], ["O", "2d", "1/3", "2/3", 0.6254], ["Se", "1a", 0, 0, 0]], "relaxed_in": "r²SCAN", "starting_structure": "a calculated one from the Materials Project"}, "ground_state": {"method": "r²SCAN", "program": "dft", "energy_above_hull_meV_per_atom": 0, "magnetic_order": "none"}, "notes_on_the_results": {"notes": ["The conductivity would be 6% higher without four-phonon scattering, and 2% lower in the relaxation-time approximation.", "Our own correction for the longest sound waves, which phono3py's mesh samples poorly, gives 7% of the conductivity.", "By the fitted force constants, the lowest optical mode at Γ is 139 cm⁻¹, moving the atoms mostly perpendicular to c, with 97% of its kinetic energy on Y; and the lowest mode of the waves that double the cell, at A, is 79 cm⁻¹, moving the atoms mostly perpendicular to c, with 87% of its kinetic energy on Y and 13% on O.", "A separate calculation of its harmonic spectrum, by frozen waves, found no imaginary mode at its own wavevectors.", "The remaining notes are on the crystal's structure and ground state.", "Learned potentials relaxed some other structures of this formula and put them higher, and DFT didn't calculate them, so one may still be lower."]}, "run_times": {"this_property": ["Drawing of randomly displaced supercells: 2 s on 4 vCPUs (AMD EPYC).", "r²SCAN single point, 118 runs: from 7 s (20 atoms, 2×2×2 k-mesh) to 37 s (30 atoms, 18 k-points) on 4 vCPUs (AMD EPYC), summing to 26 min.", "r²SCAN DFPT permittivity and Born charges with their ground state (5 atoms, 196 k-points, further k-points of its own for the field's response): 14 s on 4 vCPUs (AMD EPYC).", "phono3py and FourPhonon, phonon Boltzmann transport with three-phonon scattering and randomly sampled four-phonon processes, after a fit of force constants to given forces (5 atoms, 2,601 three-phonon q-points): 2.6 min on 16 vCPUs (AMD EPYC).", "Together these used 2.5 vCPU-hours."]}}